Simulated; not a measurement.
{"formula": "NaLaOsO6", "space_group": "P312", "property": "effective masses", "method": {"name": "r²SCAN without spin–orbit coupling or phonons, as the bare bands' conductivity masses, averaged over each edge's carriers at 300 K", "program": "The DFT code and BoltzTraP2 26.3.1"}, "notes": ["A carrier's mass is the harmonic mean over directions.", "The distance to the next band is the least at one k-point, among the states within 0.1 eV of the edge.", "Spin–orbit coupling on its heavy atoms can change the masses markedly.", "Coordinates of k are in the reciprocal axes of the conventional cell.", "The remaining notes are on the crystal's structure and ground state.", "The gap in r²SCAN is typically 20 to 30% too narrow, by our tests."], "caution": "Some of these results are doubtful; see the notes after them.", "values": {"electron_mass_mₑ": 1.1, "electron_masses_by_direction_mₑ": {"in the ab plane": 1.5, "along c": 0.73}, "electron_density_of_states_mass_mₑ": 1.1, "effective_density_of_conduction_states_at_300_K_per_cm3": 2.8e+19, "conduction_bottom_at": "Γ", "distance_to_the_next_conduction_band_eV": 0.44, "hole_mass_mₑ": 6.2, "hole_masses_by_direction_mₑ": {"in the ab plane": 20, "along c": 2.6}, "hole_density_of_states_mass_mₑ": 17, "effective_density_of_valence_states_at_300_K_per_cm3": 1.7e+21, "valence_top_at": "near k = (0.25, 0, 0)", "distance_to_the_next_valence_band_eV": 0.03}, "structure": {"cell": {"a": 5.463, "c": 4.965}, "sites": [["Na", "1a", 0, 0, 0], ["La", "1d", "1/3", "2/3", 0.5], ["Os", "1e", "2/3", "1/3", 0], ["O", "6l", 0.3942, 0.0537, 0.7858]], "relaxed_in": "r²SCAN", "starting_structure": "a calculated one from the Alexandria database"}, "ground_state": {"method": "r²SCAN", "program": "dft", "energy_above_hull_meV_per_atom": 62, "magnetic_order": "none"}, "notes_on_the_results": {"notes": ["HSE06 puts the valence top at M, so the holes' masses may differ from these."], "on_the_method": {"known_error": "We have no test on bands as narrow as its holes', whose masses depend strongly on the functional, and whose real carriers often hop as small polarons."}}, "run_times": {"this_property": ["r²SCAN single point with band energies, 3 runs (9 atoms, 81 k-points): from 10 s (bands at 1 k-point) to 28 s (bands at 70 k-points) on 4 vCPUs (Intel Xeon), summing to 51 s.", "r²SCAN single point with band energies, 3 runs (9 atoms, 81 k-points): from 11 s to 23 s (both of those: bands at 320 k-points) on 16 vCPUs (Intel Xeon), summing to 50 s.", "BoltzTraP2, band interpolation and Boltzmann transport (9 atoms, 5 bands, 298 irreducible k-points): 7 s on 4 vCPUs (Intel Xeon).", "Together these used 17 vCPU-minutes."]}}